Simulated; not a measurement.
{"formula": "Sc4Sn2CN", "space_group": "P-3m1", "property": "Bader charges", "method": {"name": "r²SCAN, with Bader's analysis of the density", "program": "our DFT code", "known_error": "In our tests on over 100 crystals, our DFT code's and VASP's mean charges of an element differed by 0.01 e in the median, and by about 0.3 e at most, in perchlorates, where our DFT code's match a calculation with all the electrons."}, "notes": ["A Bader charge is not an oxidation state: in a salt it's usually smaller, and in an alloy it also counts how the atoms share the space.", "Our own script averages the atoms' charges, and gives any maximum of the density on a bond between two like atoms of a non-metal or metalloid to those atoms.", "Electrons between the atoms, as in an electride, count as an atom's unless the density has a maximum there.", "The values leave out spin–orbit coupling."], "structure": {"cell": {"a": 3.337, "c": 14.579}, "sites": [["Sc", "2d", "1/3", "2/3", 0.0831], ["Sc", "2d", "1/3", "2/3", 0.4191], ["Sn", "2d", "1/3", "2/3", 0.7461], ["C", "1a", 0, 0, 0], ["N", "1b", 0, 0, 0.5]], "relaxed_in": "r²SCAN", "starting_structure": "a calculated one from the Open Quantum Materials Database"}, "values": {"mean_charges_e": {"Sc": 1.62, "Sn": -1.1, "C": -2.24, "N": -2.04}, "mean_basin_volumes_Å3": {"Sc": 10.8, "Sn": 31.9, "C": 17.7, "N": 15.7}}, "ground_state": {"method": "r²SCAN", "program": "our DFT code", "energy_above_hull_meV_per_atom": 19, "magnetic_order": "none"}, "run_times": {"this_property": ["Our DFT code, r²SCAN single point with Bader charges (8 atoms, 900 k-points): 17 s on 4 vCPUs (AMD EPYC)."]}}